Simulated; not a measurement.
{"formula": "Sr2Ru2GeN", "space_group": "Immm", "property": "Bader charges", "method": {"name": "r²SCAN, with Bader's analysis of the density", "program": "our DFT code", "known_error": "In our tests on over 100 crystals, our DFT code's and VASP's mean charges of an element differed by 0.01 e in the median, and by about 0.3 e at most, in perchlorates, where our DFT code's match a calculation with all the electrons."}, "notes": ["A Bader charge is not an oxidation state: in a salt it's usually smaller, and in an alloy it also counts how the atoms share the space.", "Our own script averages the atoms' charges, and gives any maximum of the density on a bond between two like atoms of a non-metal or metalloid to those atoms.", "Electrons between the atoms, as in an electride, count as an atom's unless the density has a maximum there."], "values": {"mean_charges_e": {"Sr": 1.38, "Ru": -0.51, "Ge": -0.4, "N": -1.34}, "mean_basin_volumes_Å3": {"Sr": 19.5, "Ru": 25.2, "Ge": 23.4, "N": 13.3}}, "structure": {"cell": {"a": 3.991, "b": 6.6, "c": 9.573}, "sites": [["Sr", "4i", 0, 0, 0.3076], ["Ru", "4g", 0, 0.2163, 0], ["Ge", "2b", 0, 0.5, 0.5], ["N", "2d", 0.5, 0, 0.5]], "relaxed_in": "r²SCAN", "starting_structure": "a calculated one, made by putting other elements into a structure from the Materials Project or the Crystallography Open Database and relaxing it with the learned potential PET-OMat"}, "ground_state": {"method": "r²SCAN", "program": "our DFT code", "energy_above_hull_meV_per_atom": 39, "magnetic_order": "none"}, "run_times": {"this_property": ["Our DFT code, r²SCAN single point with Bader charges (6 atoms, 720 k-points): 18 s on 4 vCPUs (AMD EPYC)."]}}